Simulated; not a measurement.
{"formula": "GdNiP", "space_group": "P6_3/mmc", "property": "magnetic moments under pressure", "method": {"name": "r²SCAN, from cells of slightly less and more volume with the shape and atoms relaxed, at 0 K", "program": "dft", "known_error": "In our tests of r²SCAN on three strongly magnetic metals, the net moment's fall with pressure was within 12% of the measured one in two of them, but three times too small in YFe₂, and in 29 crystals whose d ln m/d ln V was 1 or more, another meta-GGA found no magnetic order in half, and typically differed by a factor of two in the rest."}, "notes": ["The remaining notes are on the crystal's structure and ground state.", "r²SCAN can choose the wrong magnetic order in a metal."], "structure": {"cell": {"a": 3.887, "c": 15.821}, "sites": [["Gd", "2a", 0, 0, 0], ["Gd", "2b", 0, 0, 0.25], ["Ni", "4f", "1/3", "2/3", 0.1259], ["P", "4f", "1/3", "2/3", 0.624]], "relaxed_in": "r²SCAN", "starting_structure": "a calculated one from the Open Quantum Materials Database"}, "values": {"log_moment_slope_with_log_volume": 0.12, "hydrostatic_bulk_modulus_GPa": 125}, "ground_state": {"method": "r²SCAN", "program": "dft", "energy_above_hull_meV_per_atom": 0, "magnetic_order": "ferromagnetic"}, "notes_on_the_results": {"notes": ["With 2% less and more volume (steps of 0.02 in ln V), and the shape and atoms relaxed, in the same magnetic order, the pressure changes by +2.61 and −2.40 GPa, which is a bulk modulus of 125 GPa. Each 1% of volume changes a by 0.25% and c by 0.51%.", "The integral of the spin density's size, which is 2.54 μB per atom, changes by −0.23% when squeezed and by +0.23% when stretched, so d ln m/d ln V is 0.12. The net moment changes by −0.007 and +0.006 μB per formula unit."]}, "run_times": {"this_property": ["r²SCAN relaxation in a fixed cell, 5 runs (12 atoms, 676 k-points, spin-polarised): from 24 s (1 step) to 39 s (4 steps) on 16 vCPUs (AMD EPYC), summing to 2.7 min."]}}